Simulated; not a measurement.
{"formula": "Ca2CuFeO3S", "space_group": "P4/nmm", "property": "lattice thermal conductivity", "of": {"temperature_K": 300}, "method": {"name": "harmonic phonons by finite displacements in r²SCAN", "program": "Our DFT code for the forces and phonopy 4.13 for the interpolation, with our own scripts for the force constants and sums", "known_error": "In our tests of r²SCAN, 11 of 136 crystals with a measured structure had an imaginary mode, and in 7 crystals whose lowest mode was at 20i to 73i cm⁻¹, VASP's lay within 9 cm⁻¹ of it."}, "notes": ["Its magnetic state has less symmetry than its space group, as has any distortion that comes with it, which can split modes, and where it makes two kinds of one named point, the softer is listed.", "The remaining notes are on the crystal's structure and ground state.", "r²SCAN can choose the wrong magnetic order, or give one to a crystal that really has none."], "caution": "Some of these results are doubtful; see the notes after them.", "values": {"conductivity_W_per_m_K": null}, "structure": {"origin_choice": 2, "cell": {"a": 3.8, "c": 14.951}, "sites": [["Ca", "2c", 0.25, 0.25, 0.1894], ["Ca", "2c", 0.25, 0.25, 0.4137], ["Cu", "2a", 0.75, 0.25, 0], ["Fe", "2c", 0.25, 0.25, 0.6893], ["O", "2c", 0.25, 0.25, 0.5629], ["O", "4f", 0.75, 0.25, 0.2877], ["S", "2c", 0.25, 0.25, 0.9027]], "relaxed_in": "r²SCAN", "starting_structure": "a calculated one from the Materials Project"}, "ground_state": {"method": "r²SCAN", "program": "our DFT code", "energy_above_hull_meV_per_atom": 15, "magnetic_order": "antiferromagnetic"}, "notes_on_the_results": {"notes": ["No conductivity was calculated, since the Boltzmann equation needs every phonon to be real.", "There are imaginary modes at 2 of the 6 wavevectors that were calculated. The lowest calculated mode is 91i cm⁻¹ at M. It has 71% of its kinetic energy on O and 29% on Ca, and moves the atoms mostly perpendicular to c. O moves furthest. So the crystal would distort at 0 K, unless zero-point motion prevents it. Heat can make such a structure stable, which harmonic phonons can't show.", "The remaining notes are on the crystal's structure and ground state.", "Without a U, the gap in r²SCAN of a compound with moments on an open d shell can be several times too narrow."]}, "run_times": {"this_property": ["Our DFT code, r²SCAN single point, 65 runs (spin-polarised): from 34 s (32 atoms, 64 k-points) to 4.5 min (64 atoms, 32 k-points) on 16 vCPUs (AMD EPYC), summing to 2.5 h.", "Our DFT code, PBEsol+U single point (32 atoms, 32 k-points, spin-polarised): 52 s on 4 vCPUs (AMD EPYC).", "Our DFT code, PBEsol+U single point (32 atoms, 100 k-points, spin-polarised): 37 s on 16 vCPUs (AMD EPYC).", "Our DFT code, PBEsol+U relaxation (32 atoms, 32 k-points, spin-polarised, 6 steps): 29 s on 16 vCPUs (AMD EPYC).", "Our DFT code, PBEsol+U single point with band energies, 2 runs (32 atoms, 100 k-points, spin-polarised): 35 s (bands at 4 k-points) and 62 s (bands at 38 k-points) on 16 vCPUs (AMD EPYC).", "Our DFT code, PBEsol+U DFPT permittivity and Born charges with their ground state (32 atoms, 64 k-points, 384-point k-mesh for the field's response in a reduced basis, spin-polarised): 28 min on 32 vCPUs (Intel Xeon).", "phonopy, phonon spectrum and thermal properties from given force constants (16 atoms): 4 s on 4 vCPUs (AMD EPYC).", "phonopy, phonon density of states from given force constants (16 atoms): 2 s on 4 vCPUs (AMD EPYC).", "Together these used 56 vCPU-hours."]}}